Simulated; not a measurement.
{"formula": "Cs2NaYbBr6", "space_group": "Fm-3m", "property": "magnetic ground state among collinear orders", "method": {"name": "r²SCAN+rVV10", "program": "dft", "known_error": "On compounds of Ce, Yb and the actinides in our tests, it told rightly whether a magnet has a net moment or is an antiferromagnet in 29 of 41, and gave moments to 30 of 43 that have no magnetic order. Its competing phases and elements may have used any of our builds. Put on one zero, their energies agreed within 0.13 meV per atom in nine of ten, but about one magnetic run in fifty ended in another state."}, "notes": ["The moments are spins alone, and a site's is that within a sphere whose radius is about 0.4 of its atom's shortest bond.", "The values with spin–orbit coupling rest on a further run, with no atom moved and the spins started along c. All the others leave it out.", "r²SCAN binds trivalent Yb too weakly, by about 0.6 eV for each Yb atom beyond its usual error, and divalent YbCl₂ by 0.4, in our tests against measurement. It also puts Yb's filled 4f levels too high, which narrows the gap of a compound of divalent Yb or closes it.", "Beside the open 4f shell of trivalent Ce, Eu or Yb, the gap in r²SCAN+rVV10 usually opens at the 4f levels, and was 4 to 8 times too narrow in our tests on five oxides."], "caution": "Some of these results are doubtful; see the notes after them.", "values": {"magnetic_order": "antiferromagnetic", "kind_of_order_is_decided_in_this_method": true, "net_moment_μB_per_formula_unit": 0.0, "site_moments_μB": {"Yb": [0.81, -0.81]}, "with_spin_orbit": {"sizes_of_spin_moments_μB": {"Yb": 0.75}}, "without_it_on_the_same_k_points": {"sizes_of_spin_moments_μB": {"Yb": 0.81}}, "list_of_orders_from_another_structure_or_filling": [{"order": "the ground state's order (spins opposed in all of the Yb–Yb pairs at 7.85 Å)", "energy_meV_per_magnetic_atom": -2.1}, {"order": "spins opposed in 1/3 of the Yb–Yb pairs at 7.85 Å", "energy_meV_per_magnetic_atom": -0.8}, {"order": "parallel spins", "energy_meV_per_magnetic_atom": 0}]}, "structure": {"cell": {"a": 11.147}, "sites": [["Cs", "8c", 0.25, 0.25, 0.25], ["Na", "4a", 0, 0, 0], ["Yb", "4b", 0.5, 0.5, 0.5], ["Br", "24e", 0.2546, 0, 0]], "relaxed_in": "r²SCAN+rVV10", "starting_structure": "a guess, made by putting other elements into another crystal's structure, and relaxing or resizing it with learned potentials"}, "ground_state": {"method": "r²SCAN+rVV10", "program": "dft", "energy_above_hull_meV_per_atom": 0}, "notes_on_the_results": {"notes": ["By their coarse meshes of k-points, the list's energies can be several meV off.", "The runs in the list of orders had another structure, spin state or filling of the orbitals than the ground state, so their energies don't measure the coupling of its spins.", "Spins are opposed in half of the Yb–Yb pairs at 7.88 Å and in all at 11.15 Å. The spins form alternating (111) layers, 6.4 Å apart. With its spins parallel, the net moment is 1.00 μB per formula unit, which counts the spin outside the spheres too.", "This is the lowest state found from 11 collinear starts. The list's distances and energies, per Yb, are from rougher runs with fewer k-points, on one structure close to the final one. With the two compared states relaxed and with the full k-points, this state lies 2.1 meV per Yb below parallel spins.", "Parallel spins gain 281 meV per Yb on leaving the crystal's symmetry, under which the electrons share a degenerate level's orbitals equally. That comes from filling some of those orbitals rather than others, together with the distortion, and mostly from the filling if the atoms hardly move. The comparison of the orders allows for it.", "Spin–orbit coupling, which the search of orders leaves out, splits an f shell's levels by itself, so the real crystal may gain nothing by distorting.", "A distortion to a lower symmetry strains the crystal by up to 0.9%, which is averaged out in the structure that is given."]}}